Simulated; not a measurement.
{"material": "amorphous Fe₆₈Si₁₆Zr₁₆", "nominal_atomic_percent": {"Fe": 68.0, "Si": 16.0, "Zr": 16.0}, "how_its_cells_were_made": "The learned potential PET-OMat-S 1.0 cooled 4 melts of about 100 atoms (starting temperature 1800 to 2000 K) at 20 to 22 K/ps, with its pressure corrected to DFT's, to 45% of their starting temperature, and then to 300 K in a few ps. VASP, in r²SCAN at one k-point, with collinear spin from a ferromagnetic start, then relaxed each glass's atoms and volume at 0 K. So fast a quench leaves more disorder than a real glass has, and the composition may really crystallise or unmix.", "cell": "Number 3 of 4. One cell's values scatter about the glass's.", "atoms_in_the_cell": {"Fe": 68, "Si": 16, "Zr": 16}, "structure": {"method": "A learned potential's quench, relaxed in r²SCAN by VASP.", "cubic_cell_side_angstrom": 11.068, "positions_angstrom": {"Fe": [[10.79, 11.04, 6.77], [8.45, 5.07, 0.64], [10.99, 6.13, 0.12], [3.2, 8.34, 1.84], [4.83, 9.06, 8.12], [3.33, 4.03, 4.03], [9.29, 3.82, 6.79], [1.78, 6.48, 5.03], [1.18, 5.6, 8.9], [3.53, 11.05, 1.34], [11.04, 5.34, 6.26], [1.77, 1.44, 7.64], [7.85, 3.24, 2.69], [0.87, 4.23, 4.24], [1.65, 8.44, 3.71], [7.6, 5.39, 7.63], [5.37, 2.79, 9.95], [4.36, 1.69, 3.38], [5.68, 0.18, 8.63], [6.61, 6.78, 0.35], [8.33, 5.95, 5.52], [0.39, 0.13, 9.26], [10.75, 0.8, 1.58], [4.77, 6.95, 6.93], [6.88, 4.83, 9.82], [4.55, 6.14, 1.54], [7.37, 3.68, 5.12], [2.91, 8.48, 6.2], [5.16, 4.62, 8.04], [5.5, 3.9, 3.22], [3.02, 3.54, 9.05], [0.67, 3.15, 1.12], [10.87, 0.1, 4.16], [0.39, 2.26, 5.65], [5.82, 10.53, 1.79], [7.12, 10.32, 6.9], [6.55, 10.32, 4.17], [4.29, 5.48, 10.31], [10.26, 9.37, 2.77], [10.16, 1.9, 7.99], [0.37, 8.92, 5.67], [1.76, 9.67, 8.05], [7.94, 8.74, 2.77], [6.77, 7.66, 4.81], [8.77, 0.01, 8.46], [4.34, 2.13, 7.71], [3.12, 7.22, 8.71], [9.67, 1.38, 10.35], [1.77, 10.82, 5.54], [10.26, 4.79, 2.19], [6.0, 1.88, 1.57], [0.98, 7.3, 7.28], [1.0, 2.51, 9.86], [5.17, 3.11, 5.62], [2.37, 7.05, 11.01], [9.31, 7.32, 1.36], [2.0, 9.53, 10.74], [10.15, 9.14, 8.04], [5.46, 0.71, 5.91], [1.37, 10.22, 2.09], [5.9, 5.39, 5.61], [7.21, 9.3, 9.19], [3.09, 1.78, 5.54], [7.23, 7.86, 7.13], [7.58, 2.67, 10.98], [3.17, 0.66, 9.55], [10.3, 2.36, 3.29], [7.37, 0.26, 10.55]], "Si": [[9.68, 7.2, 6.85], [5.1, 0.62, 10.87], [9.52, 4.25, 4.41], [1.62, 0.85, 0.33], [0.65, 3.59, 7.71], [0.62, 7.9, 9.54], [6.54, 1.68, 3.95], [5.69, 8.21, 2.33], [1.85, 4.66, 10.83], [9.49, 2.83, 1.11], [5.3, 9.13, 5.86], [3.59, 10.92, 7.14], [0.7, 8.0, 1.45], [5.99, 6.92, 9.03], [6.07, 4.32, 0.92], [7.52, 9.05, 0.51]], "Zr": [[7.37, 5.93, 2.95], [3.78, 10.2, 3.88], [8.82, 7.1, 9.61], [3.58, 2.94, 0.85], [10.38, 6.89, 3.91], [9.72, 4.1, 9.6], [8.89, 9.37, 5.19], [8.37, 0.37, 2.26], [4.7, 8.8, 10.74], [7.24, 2.46, 8.07], [8.73, 1.4, 5.49], [2.88, 4.74, 6.64], [1.9, 5.63, 2.29], [1.81, 1.72, 3.15], [10.1, 9.72, 10.97], [4.19, 6.88, 4.2]]}}, "density": {"method": "The volume that VASP's r²SCAN gave after the learned potential's quench.", "known_error": "Against 31 measured amorphous metals it was 3% high on average, and its root-mean-square error in a change was 9%.", "g_per_cm3": 6.99}}